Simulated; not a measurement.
{"formula": "Pr2Nd3PuN6", "space_group": "C2/m", "property": "band gap", "method": {"name": "HSE06, without phonons or spin–orbit coupling", "program": "our DFT code", "known_error": "In our tests HSE06 left no gap in two magnets that are measured to have one of about 1 eV or more."}, "notes": ["The calculation keeps the crystal's symmetry, so it could miss a gap that needs orbitals or charges to order, or atoms to pair.", "The remaining notes are on the crystal's structure and ground state.", "Pr and Nd are calculated as trivalent, with their 4f electrons held in the core, so those moments and levels are left out. Their PAW files are pslibrary's, regenerated with an added f projector that was set by agreement with VASP.", "A partly filled 5f shell has several states in r²SCAN, and a calculation can end in one that is up to 0.1 eV per atom above the lowest, with another gap and another ranking of the magnetic orders. In our tests, r²SCAN's volumes for metals with moments on plutonium ran from 6% too small to 10% too large.", "The ground state's moments on plutonium are the spins alone, without the orbital moments that spin–orbit coupling brings. The real moments on plutonium, and their order, may be quite different, and in many such metals they vanish.", "DFT can miss strong correlation in the 5f bands of plutonium, so the real states at the Fermi level may be quite different.", "The ground state's values with spin–orbit coupling are our DFT code's without it, plus the changes that VASP finds in r²SCAN, since our DFT code can't add it with our PAW files that hold 4f electrons in the core.", "r²SCAN can give a metal moments that are too large, or that the real one lacks, and can choose the wrong order."], "caution": "The crystal's structure or ground state is in some doubt; see the notes after the results.", "structure": {"cell": {"a": 6.292, "b": 10.895, "c": 6.286, "beta": 109.52}, "sites": [["Pr", "4g", 0, 0.1668, 0], ["Nd", "2c", 0, 0, 0.5], ["Nd", "4h", 0, 0.3351, 0.5], ["Pu", "2b", 0, 0.5, 0], ["N", "4i", 0.2638, 0, 0.246], ["N", "8j", 0.2391, 0.342, 0.2433]], "relaxed_in": "r²SCAN", "starting_structure": "a calculated one from the Alexandria database"}, "values": {"band_gap_eV": 0.0}, "ground_state": {"method": "r²SCAN", "program": "our DFT code", "energy_above_hull_meV_per_atom": 0, "band_gap_eV": 0.0, "band_gap_with_spin_orbit_eV": 0.0, "magnetic_order_without_4f_moments": "ferromagnetic", "kind_of_order_is_decided_in_this_method": false}, "notes_on_the_results": {"notes": ["Neither spin has a gap at the Fermi level in HSE06.", "The remaining notes are on the crystal's structure and ground state.", "The magnetic order is undecided, since the lowest states are too close to rank with confidence.", "Spin–orbit coupling takes the ground state's density of states at the Fermi level from 0.29 to 0.35 per eV per atom."]}, "run_times": {"this_property": ["Our DFT code, HSE06 single point with band energies, 2 runs (12 atoms, 80 k-points, bands at 5 k-points, spin-polarised): 5.5 to 20 min each on 16 vCPUs.", "Our DFT code, PBEsol+U single point, 3 runs (12 atoms, 18 k-points, spin-polarised): 9 to 20 s each on 4 vCPUs (Intel Xeon), summing to 40 s.", "Our DFT code, PBEsol+U search for the lowest filling of the orbitals (12 atoms, 18 k-points, spin-polarised, light settings): 22 s on 4 vCPUs (Intel Xeon).", "Together these used 7.0 vCPU-hours."]}}